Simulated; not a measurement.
{"formula": "SrCaMgAs2", "space_group": "Cmc2_1", "property": "infrared spectrum", "method": {"name": "r²SCAN+rVV10, from the harmonic vibrations at Γ and the Born charges, with the response to a field in r²SCAN", "program": "dft", "known_error": "In our tests of r²SCAN on 200 measured infrared and Raman lines of 41 crystals, half of the frequencies were within 1.6% and nine in ten within 7%, soft ones worst, but no intensity was compared with a measurement."}, "notes": ["By symmetry, the optical modes are 5A2, seen in Raman spectra alone; and 9A1 + 4B1 + 9B2, seen in both Raman and infrared spectra.", "Only a few kinds of bond are examined in naming a mode's motion, so it may also stretch others.", "The lines are at their harmonic, transverse frequencies. Stability away from Γ wasn't calculated. Intensities are areas, averaged over directions and for a mole of the formula as it's written. A relative one has the largest as 100, and is null where symmetry forbids the line. Brackets give the direction of the field that is absorbed. Only the main shares of the kinetic energy are given.", "The remaining notes are on the crystal's structure and ground state.", "The gap in r²SCAN+rVV10 is typically 20 to 30% too narrow, by our tests."], "values": {"infrared_active_lines": 22, "strongest_line_cm-1": 191, "its_intensity_km_per_mol": 393, "total_intensity_km_per_mol": 1566, "highest_polar_longitudinal_frequency_cm-1": 322, "lines": [{"frequency_cm-1": 77, "symmetry": "A1 (∥ c)", "relative_intensity": 16, "raman_active": true, "kinetic_energy": "Sr 68%, As 24%"}, {"frequency_cm-1": 87, "symmetry": "A2", "relative_intensity": null, "raman_active": true, "kinetic_energy": "Sr 82%, As 17%"}, {"frequency_cm-1": 93, "symmetry": "B2 (∥ b)", "relative_intensity": 0, "raman_active": true, "kinetic_energy": "Sr 64%, As 30%"}, {"frequency_cm-1": 93, "symmetry": "A1 (∥ c)", "relative_intensity": 0, "raman_active": true, "kinetic_energy": "As 53%, Sr 31%"}, {"frequency_cm-1": 98, "symmetry": "B1 (∥ a)", "relative_intensity": 8, "raman_active": true, "kinetic_energy": "Sr 59%, As 24%, Ca 16%"}, {"frequency_cm-1": 100, "symmetry": "B2 (∥ b)", "relative_intensity": 3, "raman_active": true, "kinetic_energy": "As 62%, Sr 31%"}, {"frequency_cm-1": 113, "symmetry": "A1 (∥ c)", "relative_intensity": 0, "raman_active": true, "kinetic_energy": "As 72%, Ca 17%"}, {"frequency_cm-1": 124, "symmetry": "A2", "relative_intensity": null, "raman_active": true, "kinetic_energy": "As 81%"}, {"frequency_cm-1": 135, "symmetry": "A1 (∥ c)", "relative_intensity": 16, "raman_active": true, "kinetic_energy": "Sr 48%, As 38%"}, {"frequency_cm-1": 136, "symmetry": "A2", "relative_intensity": null, "raman_active": true, "kinetic_energy": "As 86%"}, {"frequency_cm-1": 137, "symmetry": "B2 (∥ b)", "relative_intensity": 45, "raman_active": true, "kinetic_energy": "As 50%, Sr 49%"}, {"frequency_cm-1": 138, "symmetry": "B1 (∥ a)", "relative_intensity": 1, "raman_active": true, "kinetic_energy": "As 80%"}, {"frequency_cm-1": 156, "symmetry": "B2 (∥ b)", "relative_intensity": 23, "raman_active": true, "kinetic_energy": "As 82%"}, {"frequency_cm-1": 157, "symmetry": "A1 (∥ c)", "relative_intensity": 0, "raman_active": true, "kinetic_energy": "As 89%"}, {"frequency_cm-1": 167, "symmetry": "B2 (∥ b)", "relative_intensity": 5, "raman_active": true, "kinetic_energy": "As 74%"}, {"frequency_cm-1": 167, "symmetry": "A2", "relative_intensity": null, "raman_active": true, "kinetic_energy": "Ca 99%"}, {"frequency_cm-1": 174, "symmetry": "A1 (∥ c)", "relative_intensity": 4, "raman_active": true, "kinetic_energy": "Ca 56%, As 22%"}, {"frequency_cm-1": 187, "symmetry": "A1 (∥ c)", "relative_intensity": 53, "raman_active": true, "kinetic_energy": "Ca 69%, As 26%"}, {"frequency_cm-1": 191, "symmetry": "B1 (∥ a)", "relative_intensity": 100, "raman_active": true, "kinetic_energy": "Ca 66%, As 32%"}, {"frequency_cm-1": 193, "symmetry": "B2 (∥ b)", "relative_intensity": 0, "raman_active": true, "kinetic_energy": "Mg 41%, Ca 31%, As 26%"}, {"frequency_cm-1": 208, "symmetry": "B2 (∥ b)", "relative_intensity": 21, "raman_active": true, "kinetic_energy": "Ca 74%, As 16%"}, {"frequency_cm-1": 212, "symmetry": "A1 (∥ c)", "relative_intensity": 29, "raman_active": true, "kinetic_energy": "Mg 78%, As 17%", "motion": "stretches Mg–As"}, {"frequency_cm-1": 269, "symmetry": "B2 (∥ b)", "relative_intensity": 7, "raman_active": true, "kinetic_energy": "Mg 58%, Ca 37%", "motion": "stretches Mg–As"}, {"frequency_cm-1": 283, "symmetry": "B2 (∥ b)", "relative_intensity": 22, "raman_active": true, "kinetic_energy": "Mg 67%, Ca 25%", "motion": "stretches Mg–As"}, {"frequency_cm-1": 292, "symmetry": "A1 (∥ c)", "relative_intensity": 5, "raman_active": true, "kinetic_energy": "Mg 79%", "motion": "stretches Mg–As"}, {"frequency_cm-1": 303, "symmetry": "A2", "relative_intensity": null, "raman_active": true, "kinetic_energy": "Mg 84%, As 15%", "motion": "stretches Mg–As"}, {"frequency_cm-1": 304, "symmetry": "B1 (∥ a)", "relative_intensity": 39, "raman_active": true, "kinetic_energy": "Mg 82%", "motion": "stretches Mg–As"}]}, "structure": {"cell": {"a": 4.376, "b": 16.999, "c": 7.066}, "sites": [["Sr", "4a", 0, 0.1994, 0], ["Ca", "4a", 0, 0.0282, 0.309], ["Mg", "4a", 0, 0.404, 0.1455], ["As", "4a", 0, 0.1695, 0.5476], ["As", "4a", 0, 0.4419, 0.519]], "relaxed_in": "r²SCAN+rVV10", "starting_structure": "a calculated one, made by putting other elements into a structure from the Materials Project or the Crystallography Open Database and relaxing it with the learned potential PET-OMat"}, "ground_state": {"method": "r²SCAN+rVV10", "program": "dft", "energy_above_hull_meV_per_atom": 0, "magnetic_order": "none"}, "notes_on_the_results": {"notes": ["The Born charges, as means over directions and each element's atoms, are 2.44 for Sr, 2.03 for Ca, 1.62 for Mg and −3.05 for As. A line's dipole needn't follow from the mean Born charges, since their principal values run from 2.01 to 3.04 for Sr and from 1.56 to 2.34 for Ca."]}, "run_times": {"this_property": ["r²SCAN+rVV10 finite-difference Γ-point phonons with their ground state (10 atoms, 60 k-points): 2.0 min on 16 vCPUs (Intel Xeon).", "r²SCAN DFPT permittivity and Born charges with their ground state (10 atoms, 60 k-points, 300-point k-mesh for the density and further k-points of its own for the field's response): 70 s on 16 vCPUs (AMD EPYC).", "Together these used 50 vCPU-minutes."]}}